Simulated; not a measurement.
{"formula": "TiCuZn", "space_group": "P-62m", "property": "magnetic ground state among collinear orders", "method": {"name": "r²SCAN", "program": "dft", "known_error": "On metals with no moment on V to Ni or in an f shell in our tests, it told rightly whether a magnet has a net moment or is an antiferromagnet in 4 of 7, gave moments to 7 of 18 that have no magnetic order, and made weak magnets' moments several times too large. Its competing phases and elements may have used any of our builds. Put on one zero, their energies agreed within 0.13 meV per atom in nine of ten, but about one magnetic run in fifty ended in another state."}, "notes": ["The moments are spins alone, and a site's is that within a sphere whose radius is about 0.4 of its atom's shortest bond.", "A label such as Cu2 counts that element's sites, in the structure's order.", "The polarisation is averaged over about 0.1 eV.", "r²SCAN can give a metal moments that are too large, or that the real one lacks, and can choose the wrong order."], "caution": "Some of these results are doubtful; see the notes after them.", "structure": {"cell": {"a": 7.085, "c": 2.892}, "sites": [["Ti", "3f", 0.3846, 0, 0], ["Cu", "1a", 0, 0, 0], ["Cu", "2d", "1/3", "2/3", 0.5], ["Zn", "3g", 0.7158, 0, 0.5]], "relaxed_in": "r²SCAN", "starting_structure": "a calculated one from the Alexandria database"}, "values": {"magnetic_order": "ferromagnetic", "kind_of_order_is_decided_in_this_method": false, "net_moment_μB_per_formula_unit": 0.74, "magnetisation_T": 0.21, "site_moments_μB": {"Ti": 0.5, "Cu2": 0.07}, "spin_polarisation_at_fermi_level_percent": 6, "list_of_orders": [{"order": "parallel spins", "energy_meV_per_magnetic_atom": 0}, {"order": "spins opposed in none of the Ti–Ti pairs at 2.89 Å, 2/3 at 3.81 Å and 2/3 at 4.72 Å", "energy_meV_per_magnetic_atom": 3.5}, {"order": "spins opposed in none of the Ti–Ti pairs at 2.89 Å, 1/3 at 3.81 Å and 2/3 at 4.72 Å", "energy_meV_per_magnetic_atom": 4.7}, {"order": "spins opposed in none of the Ti–Ti pairs at 2.89 Å, 2/3 at 3.81 Å and none at 4.72 Å", "energy_meV_per_magnetic_atom": 7.2}]}, "ground_state": {"method": "r²SCAN", "program": "dft", "energy_above_hull_meV_per_atom": 29}, "notes_on_the_results": {"notes": ["By their coarse meshes of k-points, the list's energies can be several meV off.", "The magnetic order is undecided, since the lowest states are too close to rank with confidence. One of them has opposed spins and no net moment, and the values are for another.", "This is the lowest state found from ten collinear starts. The list's distances and energies, per Ti, are from rougher runs with fewer k-points, on the structure relaxed from parallel spins. With the two compared states relaxed and with the full k-points, the best other state (spins opposed in none of the pairs at 2.89 Å, 1/3 at 3.81 Å and 2/3 at 4.72 Å) lies 1.7 meV per Ti higher. The list leaves out further states, from +25 up."]}}